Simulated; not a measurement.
{"property": "charge levels of a point defect", "host": "SiGe, ordered as zinc blende (the real alloy is random)", "formula": "SiGe", "space_group": "F-43m", "defect": "As on a site of Si", "symbol": "As_Si", "method": "The defects' values and the gaps are calculated by DFT, and not measured. The main ones are the hybrid HSE06's, with r²SCAN's beside them where those were obtained. The program is the DFT code, a plane-wave PAW code, at 420 eV, with one mean-value k-point in each supercell. In every functional the cell is held at r²SCAN's lattice, and the host's sites and the distances between them are r²SCAN's. At each charge r²SCAN relaxed many starts in the small cell (sites, bonds made or broken, spins and random moves), and the best of those in the main cell. HSE06 then relaxed the best few at the charges that might be stable, with further starts where a carrier might settle on one atom. In the main cell the lowest states' energies add r²SCAN's change from that k-point to a 2×2×2 mesh. Charged cells have Kumagai and Oba's correction (Phys. Rev. B 89, 195205), by our own code, with the static permittivity. Band edges are the perfect crystal's in the same functional, a hybrid's from a coarse mesh plus r²SCAN's change to a fine one, and they aren't shifted to the measured gap. As a check of the size, r²SCAN's lowest structures were relaxed again in the large cell. There is no spin–orbit coupling, dispersion term or vibrational energy. Each run's spin is collinear and fixed. Open shells with no net spin were tried only on dangling bonds in a covalent crystal, or where some moments had turned over by themselves. Holes on separate anions were mostly tried only with parallel spins, so their net spin is undecided.", "known_error": "Against 60 measured levels of pairs, most of them in Si and none a deep one in an oxide, this method's HSE06 missed by 0.09 eV on average and by at most 0.42, so close levels or spins may be in the wrong order, and 14 of the 60 came out metastable or at or beyond a band's edge. Against 18 measured binding energies HSE06 missed by 0.21 eV on average and by at most 0.74, nearly always binding too strongly. Other functionals' values weren't checked against measurements. Levels in wide-gap oxides and nitrides are probably less sure, since they move with the share of exact exchange. The large cell moved about 95% of r²SCAN's levels and bindings by 0.09 eV or less, though it tends to move a layered host's further. Searching 61 defects again, with three times the random moves, found a lower state in HSE06 for 5 of them, by 0.2 to 0.5 eV, and at 7 of 183 stable charges.", "definitions": "Each charge has the lowest sites, shape and spin that were found for it, so a level may join states on unlike sites. Levels are thermodynamic. Stable charges, structures and unlabelled values are HSE06's. A level at or just beyond an edge is of a localised state, and may lie inside the real gap, above all where HSE06's is too narrow. Another functional's values are for the same charges, from its own valence band, and may lie outside its own gap. They're left out where no such state was obtained in it, or its lowest isn't counted. A state isn't counted if a carrier has over 30% of its weight spread on the far half of the atoms, so shallow, hydrogen-like levels are missing, and such a donor or acceptor shows as charged across the gap. Nor is one in which the host breaks down at an extreme charge, by joining its anions with more holes than the parts bring or by further atoms leaving their sites, though most that have a milder charge's shape do count, as do most pairs with v_O at +2. Such states weren't searched in full. A state's energy is its cell's less the perfect cell's, with its electrons exchanged at the valence band's top and no reservoir for its atoms. Its nearest atoms are in Å from its middle. An atom's moment is the spin in its share of the cell, which can be a neighbour's dangling bond's. A small v is a vacancy.", "notes_with_values_in_HSE06_unless_they_name_another_method": [], "band_gap_eV": {"HSE06": 1.1, "r2SCAN": 0.77}, "stable_charges_in_HSE06": [1], "charge_transition_levels": [], "states": [{"method": "HSE06", "charge": 1, "stable_for_fermi_levels_eV": [0.0, 1.1], "net_spin_μB": 0, "structure": "One As lies on a 4-fold site of Si, with 4 Ge at 2.48 Å.", "energy_eV": {"HSE06": -4221.207}, "of_which_Kumagai_Oba_correction_eV": 0.115, "nearest_atoms": ["As 0.00 0.00 0.00", "Ge -1.43 1.43 1.43", "Ge -1.44 -1.43 -1.43", "Ge 1.43 1.44 -1.43", "Ge 1.43 -1.43 1.43"]}, {"method": "HSE06, with r²SCAN's change to the finer mesh in its energy", "charge": 0, "stable_for_fermi_levels_eV": null, "net_spin_μB": 1, "structure": "One As lies on a 4-fold site of Si, with 4 Ge at 2.49 to 2.50 Å. No atom near it has a moment of 0.1 μB.", "energy_eV": {"HSE06": -4220.093}, "of_which_Kumagai_Oba_correction_eV": 0}], "search": {"charges_tried": [-3, -2, -1, 0, 1, 2, 3], "r2SCAN_relaxations_in_the_small_cell": 271, "r2SCAN_relaxations_in_the_main_cell": 12, "HSE06_relaxations": 3}, "host_crystal": {"lattice": "relaxed in r²SCAN", "primitive_cell_Å": ["2.7725 -2.7725 0.0000", "-2.7725 0.0000 -2.7724", "2.7725 2.7725 0.0000"], "atoms_Å": ["Ge 2.7725 2.7725 0.0000", "Si 1.3863 -1.3863 -1.3862"], "static_permittivity_in_r2SCAN_xx_yy_zz": [13.0, 13.0, 13.0], "supercells": {"small": {"atoms": 64, "nearest_image_Å": 11.1}, "main": {"atoms": 216, "nearest_image_Å": 16.6, "matrix": [[3, 6, 3], [3, 0, 3], [3, 0, -3]], "k_point": [0.23, -0.23, -0.25]}, "large": {"atoms": 512, "nearest_image_Å": 22.2}}}, "run_times": ["search of many r²SCAN relaxations, four at a time, in the small cell, 7 runs (64 atoms): 331 to 1,066 s each on 16 vCPUs (AMD EPYC).", "r²SCAN relaxation, in the main cell, 13 runs: 5 to 8 s each on one H100.", "HSE06 band edges, in the primitive cell (2 atoms): 12 s on 32 vCPUs (AMD EPYC).", "r²SCAN band edges, in the primitive cell, 2 runs (2 atoms): 7 to 19 s each on 32 vCPUs (AMD EPYC).", "HSE06 relaxation, in the main cell, 4 runs: 10 to 26 s each on one H100.", "r²SCAN single point, in the main cell on 2×2×2 k-points, 7 runs: 7 to 13 s each on one H100.", "r²SCAN single point, in the main cell, 3 runs: 4 to 6 s each on one H100.", "r²SCAN relaxation, in the large cell, 4 runs: 13 to 27 s each on one H100."]}